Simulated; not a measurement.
{"series": "Core levels of the products of the adsorption of CF3COOH on Si(100)", "what_changes": "how the surface is ended", "about": "These values are gathered from the members' own records, and the series may have further members that aren't given here. A pair of members is compared in the methods that have both. The methods disagree on it if two put it in opposite orders, each by more than any stated margin, and it's otherwise too close to tell if one is within that margin. Signs are counted likewise. A percentage is null where the mean size is within the margin. Agreement between methods doesn't show that they're right.", "quantities": [{"quantity": "O 1s binding energy from the clean face's vacuum level, in eV", "methods_and_checks": ["Plane-wave PAW DFT in VASP 6.6.1, as the difference of total energies with and without a core hole, corrected on a surface for the hole's periodic images. Each functional takes the same structure, which r²SCAN+rVV10 in our DFT code relaxed, mostly from a learned potential's proposal. Each element's binding energies are tied to one measured line, so the functionals' agreement on their size shows little, and it's their changes between members that test them. The runs have a frozen core, and on our test molecules r²SCAN's 2p shifts of Al, Si, P and S were on average 6 to 7% larger than all-electron PySCF's, by up to 0.6 eV, and some metals' were off by as large a share or more. A small shift whose initial- and final-state parts nearly cancel can be off by a larger one. A member with unlike atoms of an element gives the sort that its note names. Unless the quantity names an element, that atom can be of another element from one member to the next, as the one that binds comes first. Outside metals each face has its own zero, its vacuum level, so a change of binding energy between faces includes that of their potentials, and spectra wouldn't show it as it stands. Members can differ in their site and coverage, and their own records have the known errors."], "members": [{"member": "bare Si(100), with buckled dimers (p(2×2))", "note": "1s of O in C2F3O2, bonded to C, and to Si of the surface", "r²SCAN": 536.29, "HSE06": 536.23, "PBEsol": 536.35}, {"member": "Si(100)-(2×1), with one Cl on each dimer atom", "note": "1s of O in C2HF3O2, bonded to C, and to Si of the surface", "r²SCAN": 537.62, "HSE06": 537.65, "PBEsol": 537.61}, {"member": "Si(100)-(2×1), with one H on each dimer atom", "note": "1s of O in C2HF3O2, bonded to C, and to Si of the surface", "r²SCAN": 536.78, "HSE06": 536.72, "PBEsol": 536.8}, {"member": "Si(100)-(2×1), with one OH and one H on each dimer, and every OH on the same side of the row", "note": "1s of O in C2HF3O2, bonded to C, and to Si of the surface", "r²SCAN": 536.58, "HSE06": 536.56, "PBEsol": 536.59}], "agreement": {"margin": 0.1, "all methods": {"on_each_member's_sign": {"agree": 4, "disagree": 0}, "on_each_pair's_order": {"agree": 6, "disagree": 0}}, "HSE06 against r²SCAN": {"on_each_member's_sign": {"agree": 4, "disagree": 0}, "on_each_pair's_order": {"agree": 6, "disagree": 0}, "mean_difference": -0.0275, "mean_absolute_difference_as_percent_of_the_mean_size": 0.0, "mean_absolute_difference_in_changes_between_members_as_percent_of_their_mean_size": 7.4}, "PBEsol against r²SCAN": {"on_each_member's_sign": {"agree": 4, "disagree": 0}, "on_each_pair's_order": {"agree": 6, "disagree": 0}, "mean_difference": 0.02, "mean_absolute_difference_as_percent_of_the_mean_size": 0.0, "mean_absolute_difference_in_changes_between_members_as_percent_of_their_mean_size": 5.3}}}, {"quantity": "shift from free CF3COOH's O bonded to C, in eV", "methods_and_checks": ["Plane-wave PAW DFT in VASP 6.6.1, as the difference of total energies with and without a core hole, corrected on a surface for the hole's periodic images. Each functional takes the same structure, which r²SCAN+rVV10 in our DFT code relaxed, mostly from a learned potential's proposal. Each element's binding energies are tied to one measured line, so the functionals' agreement on their size shows little, and it's their changes between members that test them. The runs have a frozen core, and on our test molecules r²SCAN's 2p shifts of Al, Si, P and S were on average 6 to 7% larger than all-electron PySCF's, by up to 0.6 eV, and some metals' were off by as large a share or more. A small shift whose initial- and final-state parts nearly cancel can be off by a larger one. A member with unlike atoms of an element gives the sort that its note names. Unless the quantity names an element, that atom can be of another element from one member to the next, as the one that binds comes first. Outside metals each face has its own zero, its vacuum level, so a change of binding energy between faces includes that of their potentials, and spectra wouldn't show it as it stands. Members can differ in their site and coverage, and their own records have the known errors."], "members": [{"member": "bare Si(100), with buckled dimers (p(2×2))", "note": "1s of O in C2F3O2, bonded to C, and to Si of the surface; counted from free CF3COOH's O bonded to C", "HSE06": -3.26, "PBEsol": -3.13}, {"member": "Si(100)-(2×1), with one Cl on each dimer atom", "note": "1s of O in C2HF3O2, bonded to C, and to Si of the surface; counted from free CF3COOH's O bonded to C", "HSE06": -1.85, "PBEsol": -1.87}, {"member": "Si(100)-(2×1), with one H on each dimer atom", "note": "1s of O in C2HF3O2, bonded to C, and to Si of the surface; counted from free CF3COOH's O bonded to C", "HSE06": -2.77, "PBEsol": -2.68}, {"member": "Si(100)-(2×1), with one OH and one H on each dimer, and every OH on the same side of the row", "note": "1s of O in C2HF3O2, bonded to C, and to Si of the surface; counted from free CF3COOH's O bonded to C", "HSE06": -2.94, "PBEsol": -2.89}]}, {"quantity": "C 1s binding energy from the clean face's vacuum level, in eV", "methods_and_checks": ["Plane-wave PAW DFT in VASP 6.6.1, as the difference of total energies with and without a core hole, corrected on a surface for the hole's periodic images. Each functional takes the same structure, which r²SCAN+rVV10 in our DFT code relaxed, mostly from a learned potential's proposal. Each element's binding energies are tied to one measured line, so the functionals' agreement on their size shows little, and it's their changes between members that test them. The runs have a frozen core, and on our test molecules r²SCAN's 2p shifts of Al, Si, P and S were on average 6 to 7% larger than all-electron PySCF's, by up to 0.6 eV, and some metals' were off by as large a share or more. A small shift whose initial- and final-state parts nearly cancel can be off by a larger one. A member with unlike atoms of an element gives the sort that its note names. Unless the quantity names an element, that atom can be of another element from one member to the next, as the one that binds comes first. Outside metals each face has its own zero, its vacuum level, so a change of binding energy between faces includes that of their potentials, and spectra wouldn't show it as it stands. Members can differ in their site and coverage, and their own records have the known errors."], "members": [{"member": "bare Si(100), with buckled dimers (p(2×2))", "note": "1s of C in C2F3O2, bonded to 2 O and C, and to Si of the surface", "r²SCAN": 292.09, "HSE06": 292.18, "PBEsol": 292.06}, {"member": "Si(100)-(2×1), with one Cl on each dimer atom", "note": "1s of C in C2HF3O2, bonded to 2 O and C, and to Si of the surface", "r²SCAN": 293.08, "HSE06": 293.26, "PBEsol": 293.01}, {"member": "Si(100)-(2×1), with one H on each dimer atom", "note": "1s of C in C2HF3O2, bonded to 2 O and C, and to Si of the surface", "r²SCAN": 292.52, "HSE06": 292.62, "PBEsol": 292.48}, {"member": "Si(100)-(2×1), with one OH and one H on each dimer, and every OH on the same side of the row", "note": "1s of C in C2HF3O2, bonded to 2 O and C, and to Si of the surface", "r²SCAN": 292.29, "HSE06": 292.44, "PBEsol": 292.25}], "agreement": {"margin": 0.1, "all methods": {"on_each_member's_sign": {"agree": 4, "disagree": 0}, "on_each_pair's_order": {"agree": 6, "disagree": 0}}, "HSE06 against r²SCAN": {"on_each_member's_sign": {"agree": 4, "disagree": 0}, "on_each_pair's_order": {"agree": 6, "disagree": 0}, "mean_difference": 0.13, "mean_absolute_difference_as_percent_of_the_mean_size": 0.0, "mean_absolute_difference_in_changes_between_members_as_percent_of_their_mean_size": 10.0}, "PBEsol against r²SCAN": {"on_each_member's_sign": {"agree": 4, "disagree": 0}, "on_each_pair's_order": {"agree": 6, "disagree": 0}, "mean_difference": -0.045, "mean_absolute_difference_as_percent_of_the_mean_size": 0.0, "mean_absolute_difference_in_changes_between_members_as_percent_of_their_mean_size": 3.8}}}, {"quantity": "shift from free CF3COOH's C bonded to 2 O and C, in eV", "methods_and_checks": ["Plane-wave PAW DFT in VASP 6.6.1, as the difference of total energies with and without a core hole, corrected on a surface for the hole's periodic images. Each functional takes the same structure, which r²SCAN+rVV10 in our DFT code relaxed, mostly from a learned potential's proposal. Each element's binding energies are tied to one measured line, so the functionals' agreement on their size shows little, and it's their changes between members that test them. The runs have a frozen core, and on our test molecules r²SCAN's 2p shifts of Al, Si, P and S were on average 6 to 7% larger than all-electron PySCF's, by up to 0.6 eV, and some metals' were off by as large a share or more. A small shift whose initial- and final-state parts nearly cancel can be off by a larger one. A member with unlike atoms of an element gives the sort that its note names. Unless the quantity names an element, that atom can be of another element from one member to the next, as the one that binds comes first. Outside metals each face has its own zero, its vacuum level, so a change of binding energy between faces includes that of their potentials, and spectra wouldn't show it as it stands. Members can differ in their site and coverage, and their own records have the known errors."], "members": [{"member": "bare Si(100), with buckled dimers (p(2×2))", "note": "1s of C in C2F3O2, bonded to 2 O and C, and to Si of the surface; counted from free CF3COOH's C bonded to 2 O and C", "r²SCAN": -4.31, "HSE06": -4.47, "PBEsol": -4.18}, {"member": "Si(100)-(2×1), with one Cl on each dimer atom", "note": "1s of C in C2HF3O2, bonded to 2 O and C, and to Si of the surface; counted from free CF3COOH's C bonded to 2 O and C", "r²SCAN": -3.32, "HSE06": -3.39, "PBEsol": -3.23}, {"member": "Si(100)-(2×1), with one H on each dimer atom", "note": "1s of C in C2HF3O2, bonded to 2 O and C, and to Si of the surface; counted from free CF3COOH's C bonded to 2 O and C", "r²SCAN": -3.88, "HSE06": -4.03, "PBEsol": -3.76}, {"member": "Si(100)-(2×1), with one OH and one H on each dimer, and every OH on the same side of the row", "note": "1s of C in C2HF3O2, bonded to 2 O and C, and to Si of the surface; counted from free CF3COOH's C bonded to 2 O and C", "r²SCAN": -4.11, "HSE06": -4.21, "PBEsol": -3.99}], "agreement": {"margin": 0.1, "all methods": {"on_each_member's_sign": {"agree": 4, "disagree": 0}, "on_each_pair's_order": {"agree": 6, "disagree": 0}}, "HSE06 against r²SCAN": {"on_each_member's_sign": {"agree": 4, "disagree": 0}, "on_each_pair's_order": {"agree": 6, "disagree": 0}, "mean_difference": -0.12, "mean_absolute_difference_as_percent_of_the_mean_size": 3.1, "mean_absolute_difference_in_changes_between_members_as_percent_of_their_mean_size": 10.0}, "PBEsol against r²SCAN": {"on_each_member's_sign": {"agree": 4, "disagree": 0}, "on_each_pair's_order": {"agree": 6, "disagree": 0}, "mean_difference": 0.115, "mean_absolute_difference_as_percent_of_the_mean_size": 2.9, "mean_absolute_difference_in_changes_between_members_as_percent_of_their_mean_size": 3.8}}}, {"quantity": "F 1s binding energy from the clean face's vacuum level, in eV", "methods_and_checks": ["Plane-wave PAW DFT in VASP 6.6.1, as the difference of total energies with and without a core hole, corrected on a surface for the hole's periodic images. Each functional takes the same structure, which r²SCAN+rVV10 in our DFT code relaxed, mostly from a learned potential's proposal. Each element's binding energies are tied to one measured line, so the functionals' agreement on their size shows little, and it's their changes between members that test them. The runs have a frozen core, and on our test molecules r²SCAN's 2p shifts of Al, Si, P and S were on average 6 to 7% larger than all-electron PySCF's, by up to 0.6 eV, and some metals' were off by as large a share or more. A small shift whose initial- and final-state parts nearly cancel can be off by a larger one. A member with unlike atoms of an element gives the sort that its note names. Unless the quantity names an element, that atom can be of another element from one member to the next, as the one that binds comes first. Outside metals each face has its own zero, its vacuum level, so a change of binding energy between faces includes that of their potentials, and spectra wouldn't show it as it stands. Members can differ in their site and coverage, and their own records have the known errors."], "members": [{"member": "bare Si(100), with buckled dimers (p(2×2))", "note": "1s of F in C2F3O2, bonded to C", "r²SCAN": 692.52, "HSE06": 692.48, "PBEsol": 692.43}, {"member": "Si(100)-(2×1), with one Cl on each dimer atom", "note": "1s of F in C2HF3O2, bonded to C", "r²SCAN": 693.14, "HSE06": 693.16, "PBEsol": 693.07}, {"member": "Si(100)-(2×1), with one H on each dimer atom", "note": "1s of F in C2HF3O2, bonded to C", "r²SCAN": 692.72, "HSE06": 692.7, "PBEsol": 692.67}, {"member": "Si(100)-(2×1), with one OH and one H on each dimer, and every OH on the same side of the row", "note": "1s of F in C2HF3O2, bonded to C", "r²SCAN": 692.59, "HSE06": 692.6, "PBEsol": 692.54}], "agreement": {"margin": 0.1, "all methods": {"on_each_member's_sign": {"agree": 4, "disagree": 0}, "on_each_pair's_order": {"agree": 4, "disagree": 0, "too_close_to_tell": 2}}, "HSE06 against r²SCAN": {"on_each_member's_sign": {"agree": 4, "disagree": 0}, "on_each_pair's_order": {"agree": 4, "disagree": 0, "too_close_to_tell": 2}, "mean_difference": -0.0075, "mean_absolute_difference_as_percent_of_the_mean_size": 0.0, "mean_absolute_difference_in_changes_between_members_as_percent_of_their_mean_size": 10.6}, "PBEsol against r²SCAN": {"on_each_member's_sign": {"agree": 4, "disagree": 0}, "on_each_pair's_order": {"agree": 5, "disagree": 0, "too_close_to_tell": 1}, "mean_difference": -0.065, "mean_absolute_difference_as_percent_of_the_mean_size": 0.0, "mean_absolute_difference_in_changes_between_members_as_percent_of_their_mean_size": 7.0}}}, {"quantity": "shift from free CF3COOH's F bonded to C, in eV", "methods_and_checks": ["Plane-wave PAW DFT in VASP 6.6.1, as the difference of total energies with and without a core hole, corrected on a surface for the hole's periodic images. Each functional takes the same structure, which r²SCAN+rVV10 in our DFT code relaxed, mostly from a learned potential's proposal. Each element's binding energies are tied to one measured line, so the functionals' agreement on their size shows little, and it's their changes between members that test them. The runs have a frozen core, and on our test molecules r²SCAN's 2p shifts of Al, Si, P and S were on average 6 to 7% larger than all-electron PySCF's, by up to 0.6 eV, and some metals' were off by as large a share or more. A small shift whose initial- and final-state parts nearly cancel can be off by a larger one. A member with unlike atoms of an element gives the sort that its note names. Unless the quantity names an element, that atom can be of another element from one member to the next, as the one that binds comes first. Outside metals each face has its own zero, its vacuum level, so a change of binding energy between faces includes that of their potentials, and spectra wouldn't show it as it stands. Members can differ in their site and coverage, and their own records have the known errors."], "members": [{"member": "bare Si(100), with buckled dimers (p(2×2))", "note": "1s of F in C2F3O2, bonded to C; counted from free CF3COOH's F bonded to C", "r²SCAN": -2.06, "HSE06": -2.14, "PBEsol": -2.1}, {"member": "Si(100)-(2×1), with one Cl on each dimer atom", "note": "1s of F in C2HF3O2, bonded to C; counted from free CF3COOH's F bonded to C", "r²SCAN": -1.43, "HSE06": -1.45, "PBEsol": -1.47}, {"member": "Si(100)-(2×1), with one H on each dimer atom", "note": "1s of F in C2HF3O2, bonded to C; counted from free CF3COOH's F bonded to C", "r²SCAN": -1.86, "HSE06": -1.92, "PBEsol": -1.86}, {"member": "Si(100)-(2×1), with one OH and one H on each dimer, and every OH on the same side of the row", "note": "1s of F in C2HF3O2, bonded to C; counted from free CF3COOH's F bonded to C", "r²SCAN": -1.98, "HSE06": -2.02, "PBEsol": -2.0}], "agreement": {"margin": 0.1, "all methods": {"on_each_member's_sign": {"agree": 4, "disagree": 0}, "on_each_pair's_order": {"agree": 4, "disagree": 0, "too_close_to_tell": 2}}, "HSE06 against r²SCAN": {"on_each_member's_sign": {"agree": 4, "disagree": 0}, "on_each_pair's_order": {"agree": 4, "disagree": 0, "too_close_to_tell": 2}, "mean_difference": -0.05, "mean_absolute_difference_as_percent_of_the_mean_size": 2.7, "mean_absolute_difference_in_changes_between_members_as_percent_of_their_mean_size": 10.0}, "PBEsol against r²SCAN": {"on_each_member's_sign": {"agree": 4, "disagree": 0}, "on_each_pair's_order": {"agree": 5, "disagree": 0, "too_close_to_tell": 1}, "mean_difference": -0.025, "mean_absolute_difference_as_percent_of_the_mean_size": 1.4, "mean_absolute_difference_in_changes_between_members_as_percent_of_their_mean_size": 7.0}}}, {"quantity": "shift from free CF3COOH's C bonded to 3 F and C, in eV", "methods_and_checks": ["Plane-wave PAW DFT in VASP 6.6.1, as the difference of total energies with and without a core hole, corrected on a surface for the hole's periodic images. Each functional takes the same structure, which r²SCAN+rVV10 in our DFT code relaxed, mostly from a learned potential's proposal. Each element's binding energies are tied to one measured line, so the functionals' agreement on their size shows little, and it's their changes between members that test them. The runs have a frozen core, and on our test molecules r²SCAN's 2p shifts of Al, Si, P and S were on average 6 to 7% larger than all-electron PySCF's, by up to 0.6 eV, and some metals' were off by as large a share or more. A small shift whose initial- and final-state parts nearly cancel can be off by a larger one. A member with unlike atoms of an element gives the sort that its note names. Unless the quantity names an element, that atom can be of another element from one member to the next, as the one that binds comes first. Outside metals each face has its own zero, its vacuum level, so a change of binding energy between faces includes that of their potentials, and spectra wouldn't show it as it stands. Members can differ in their site and coverage, and their own records have the known errors."], "members": [{"member": "bare Si(100), with buckled dimers (p(2×2))", "note": "1s of C in C2F3O2, bonded to 3 F and C; counted from free CF3COOH's C bonded to 3 F and C; its own record has a doubt. Its energy was slow to settle, probably as electrons drifted into a level that the hole pulls down, so every functional's value may include some or all of that transfer.", "r²SCAN": -2.57, "HSE06": -2.63, "PBEsol": -2.58}, {"member": "Si(100)-(2×1), with one Cl on each dimer atom", "note": "1s of C in C2HF3O2, bonded to 3 F and C; counted from free CF3COOH's C bonded to 3 F and C; its own record has a doubt. Its energy was slow to settle, probably as electrons drifted into a level that the hole pulls down, so every functional's value may include some or all of that transfer.", "r²SCAN": -1.73, "HSE06": -1.73, "PBEsol": -1.76}, {"member": "Si(100)-(2×1), with one H on each dimer atom", "note": "1s of C in C2HF3O2, bonded to 3 F and C; counted from free CF3COOH's C bonded to 3 F and C; its own record has a doubt. Its energy was slow to settle, probably as electrons drifted into a level that the hole pulls down, so every functional's value may include some or all of that transfer.", "r²SCAN": -2.35, "HSE06": -2.38, "PBEsol": -2.32}, {"member": "Si(100)-(2×1), with one OH and one H on each dimer, and every OH on the same side of the row", "note": "1s of C in C2HF3O2, bonded to 3 F and C; counted from free CF3COOH's C bonded to 3 F and C; its own record has a doubt. Its energy was slow to settle, probably as electrons drifted into a level that the hole pulls down, so every functional's value may include some or all of that transfer.", "r²SCAN": -2.51, "HSE06": -2.51, "PBEsol": -2.5}], "agreement": {"margin": 0.1, "all methods": {"on_each_member's_sign": {"agree": 4, "disagree": 0}, "on_each_pair's_order": {"agree": 5, "disagree": 0, "too_close_to_tell": 1}}, "HSE06 against r²SCAN": {"on_each_member's_sign": {"agree": 4, "disagree": 0}, "on_each_pair's_order": {"agree": 5, "disagree": 0, "too_close_to_tell": 1}, "mean_difference": -0.0225, "mean_absolute_difference_as_percent_of_the_mean_size": 1.0, "mean_absolute_difference_in_changes_between_members_as_percent_of_their_mean_size": 7.8}, "PBEsol against r²SCAN": {"on_each_member's_sign": {"agree": 4, "disagree": 0}, "on_each_pair's_order": {"agree": 5, "disagree": 0, "too_close_to_tell": 1}, "mean_difference": 0.0, "mean_absolute_difference_as_percent_of_the_mean_size": 0.9, "mean_absolute_difference_in_changes_between_members_as_percent_of_their_mean_size": 7.5}}}, {"quantity": "shift from the substrate's own line, of a surface atom that the species has changed, in eV", "methods_and_checks": ["Plane-wave PAW DFT in VASP 6.6.1, as the difference of total energies with and without a core hole, corrected on a surface for the hole's periodic images. Each functional takes the same structure, which r²SCAN+rVV10 in our DFT code relaxed, mostly from a learned potential's proposal. Each element's binding energies are tied to one measured line, so the functionals' agreement on their size shows little, and it's their changes between members that test them. The runs have a frozen core, and on our test molecules r²SCAN's 2p shifts of Al, Si, P and S were on average 6 to 7% larger than all-electron PySCF's, by up to 0.6 eV, and some metals' were off by as large a share or more. A small shift whose initial- and final-state parts nearly cancel can be off by a larger one. A member with unlike atoms of an element gives the sort that its note names. Unless the quantity names an element, that atom can be of another element from one member to the next, as the one that binds comes first. Outside metals each face has its own zero, its vacuum level, so a change of binding energy between faces includes that of their potentials, and spectra wouldn't show it as it stands. Members can differ in their site and coverage, and their own records have the known errors."], "members": [{"member": "bare Si(100), with buckled dimers (p(2×2))", "note": "2p3/2 of surface Si bonded to 3 Si, and to O of the species; the mean of 1 at 0.60 and 1 at 0.93 in r²SCAN", "r²SCAN": 0.77, "HSE06": 0.8, "PBEsol": 0.69}, {"member": "Si(100)-(2×1), with one Cl on each dimer atom", "note": "2p3/2 of surface Si bonded to Cl and 2 Si, and to O of the species", "r²SCAN": 1.65, "HSE06": 1.65, "PBEsol": 1.47}, {"member": "Si(100)-(2×1), with one H on each dimer atom", "note": "2p3/2 of surface Si bonded to H and 2 Si, and to O of the species", "r²SCAN": 1.25, "HSE06": 1.24, "PBEsol": 1.1}, {"member": "Si(100)-(2×1), with one OH and one H on each dimer, and every OH on the same side of the row", "note": "2p3/2 of surface Si bonded to O and 2 Si, and to O of the species", "r²SCAN": 1.79, "HSE06": 1.77, "PBEsol": 1.59}], "agreement": {"margin": 0.1, "all methods": {"on_each_member's_sign": {"agree": 4, "disagree": 0}, "on_each_pair's_order": {"agree": 6, "disagree": 0}}, "HSE06 against r²SCAN": {"on_each_member's_sign": {"agree": 4, "disagree": 0}, "on_each_pair's_order": {"agree": 6, "disagree": 0}, "mean_difference": 0.0, "mean_absolute_difference_as_percent_of_the_mean_size": 1.1, "mean_absolute_difference_in_changes_between_members_as_percent_of_their_mean_size": 4.6}, "PBEsol against r²SCAN": {"on_each_member's_sign": {"agree": 4, "disagree": 0}, "on_each_pair's_order": {"agree": 6, "disagree": 0}, "mean_difference": -0.152, "mean_absolute_difference_as_percent_of_the_mean_size": 11.2, "mean_absolute_difference_in_changes_between_members_as_percent_of_their_mean_size": 11.3}}}, {"quantity": "shift from free CF3COOH's O bonded to H and C, in eV", "methods_and_checks": ["Plane-wave PAW DFT in VASP 6.6.1, as the difference of total energies with and without a core hole, corrected on a surface for the hole's periodic images. Each functional takes the same structure, which r²SCAN+rVV10 in our DFT code relaxed, mostly from a learned potential's proposal. Each element's binding energies are tied to one measured line, so the functionals' agreement on their size shows little, and it's their changes between members that test them. The runs have a frozen core, and on our test molecules r²SCAN's 2p shifts of Al, Si, P and S were on average 6 to 7% larger than all-electron PySCF's, by up to 0.6 eV, and some metals' were off by as large a share or more. A small shift whose initial- and final-state parts nearly cancel can be off by a larger one. A member with unlike atoms of an element gives the sort that its note names. Unless the quantity names an element, that atom can be of another element from one member to the next, as the one that binds comes first. Outside metals each face has its own zero, its vacuum level, so a change of binding energy between faces includes that of their potentials, and spectra wouldn't show it as it stands. Members can differ in their site and coverage, and their own records have the known errors."], "members": [{"member": "Si(100)-(2×1), with one Cl on each dimer atom", "note": "1s of O in C2HF3O2, bonded to H and C; counted from free CF3COOH's O bonded to H and C", "r²SCAN": -2.64, "HSE06": -2.63, "PBEsol": -2.67}, {"member": "Si(100)-(2×1), with one H on each dimer atom", "note": "1s of O in C2HF3O2, bonded to H and C; counted from free CF3COOH's O bonded to H and C", "r²SCAN": -3.36, "HSE06": -3.4, "PBEsol": -3.35}, {"member": "Si(100)-(2×1), with one OH and one H on each dimer, and every OH on the same side of the row", "note": "1s of O in C2HF3O2, bonded to H and C; counted from free CF3COOH's O bonded to H and C", "r²SCAN": -3.63, "HSE06": -3.64, "PBEsol": -3.62}], "agreement": {"margin": 0.1, "all methods": {"on_each_member's_sign": {"agree": 3, "disagree": 0}, "on_each_pair's_order": {"agree": 3, "disagree": 0}}, "HSE06 against r²SCAN": {"on_each_member's_sign": {"agree": 3, "disagree": 0}, "on_each_pair's_order": {"agree": 3, "disagree": 0}, "mean_difference": -0.0133, "mean_absolute_difference_as_percent_of_the_mean_size": 0.6, "mean_absolute_difference_in_changes_between_members_as_percent_of_their_mean_size": 5.1}, "PBEsol against r²SCAN": {"on_each_member's_sign": {"agree": 3, "disagree": 0}, "on_each_pair's_order": {"agree": 3, "disagree": 0}, "mean_difference": -0.00333, "mean_absolute_difference_as_percent_of_the_mean_size": 0.5, "mean_absolute_difference_in_changes_between_members_as_percent_of_their_mean_size": 4.0}}}]}